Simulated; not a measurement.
{"formula": "GaZrMoO6", "space_group": "P4_2nm", "property": "orbital make-up of the electronic states", "method": {"name": "r²SCAN+U (U = 2.7 eV on Mo), with Löwdin's projections of the states", "program": "our DFT code", "known_error": "In our tests on eleven compounds of Cr to Ni, VASP's U, which acts on other orbitals than our DFT code's, gave the d states 1 to 9 points more of the valence edge, in one made the lowest empty state another band's, and moved the d states' centre up by up to 0.4 eV and the anion's p down by up to 0.6 in the five where those were compared, while another choice of orbitals often changes a share by 10 to 60% of itself."}, "notes": ["Our DFT code projects the states on free atoms' orbitals, made orthogonal by Löwdin's method, and our own script averages over energy, so counts and shares are approximate.", "A shell's centre is the mean energy of the middle 80% of its filled states, over all its element's atoms, and its marks are the means around their 10% and 90% points. Its count includes its share of the bonds, so a formally empty shell has one too.", "What a shell has below the lowest energy that is counted, as in the 2s bands of N, O and F, is left out, so its count can be short.", "Energies are from the valence-band top, and states are counted down to −12 eV, or −17 for Ga 4s. A shell may have gaps between its marks, so its centre is a mean and needn't be a level. Weight in a distant band can pull a mark far out, and the centre too.", "The U lowers the filled states of the shell that it acts on and raises the empty ones, so these figures depend on its size.", "The shares of the highest filled and the lowest empty state are means over any states that are degenerate with them. Those within 0.3 eV can differ, since a flatter band nearby can outweigh that state.", "The rest of the states lies in shells that aren't named, such as most elements' outer s, or in no orbital, as between the atoms. Most metals' empty p shells aren't projected on, so their neighbours' counts and shares take in part of that weight.", "The remaining notes are on the crystal's structure and ground state.", "The gap in r²SCAN+U may be too narrow, but a U on Mo or W can also open a gap in a crystal that is really a metal.", "r²SCAN+U can choose the wrong magnetic order, or give one to a crystal that really has none.", "A U can give moments to a compound with one d electron that really has none, as it does the metal SrVO₃, and VO₂, whose ions really pair."], "caution": "The crystal's structure or ground state is in some doubt; see the notes after the results.", "values": {"filled_shells": {"Ga 4s": {"electrons_per_atom": 0.5, "centre_eV": -6.45, "lower_mark_eV": -7.3, "upper_mark_eV": -2.8}, "Ga 4p": {"electrons_per_atom": 0.7, "centre_eV": -4.65, "lower_mark_eV": -6.0, "upper_mark_eV": -2.4}, "Zr 4d": {"electrons_per_atom": 1.7, "centre_eV": -3.96, "lower_mark_eV": -6.1, "upper_mark_eV": -2.0}, "Mo 4d": {"electrons_per_atom": 3.4, "centre_eV": -4.12, "lower_mark_eV": -6.3, "upper_mark_eV": -0.4}, "O 2p": {"electrons_per_atom": 4.9, "centre_eV": -3.11, "lower_mark_eV": -5.7, "upper_mark_eV": -1.3}}, "shares_within_0.3_eV_of_the_valence_band_top_percent": {"Mo 4d": 50, "O 2p": 41, "Ga 4s": 2, "Zr 4d": 2, "Ga 4p": 2, "the rest": 4}, "shares_within_0.3_eV_of_the_conduction_band_bottom_percent": {"Mo 4d": 62, "O 2p": 25, "Zr 4d": 7, "Ga 4p": 1, "Ga 4s": 1, "the rest": 3}, "shares_of_the_highest_filled_state_percent": {"Mo 4d": 50, "O 2p": 43, "Ga 4p": 2, "Ga 4s": 1, "Zr 4d": 1, "the rest": 3}, "shares_of_the_lowest_empty_state_percent": {"Mo 4d": 67, "O 2p": 24, "Ga 4p": 4, "Zr 4d": 2, "the rest": 4}}, "structure": {"cell": {"a": 4.663, "c": 9.373}, "sites": [["Ga", "2a", 0, 0, 0], ["Zr", "2a", 0, 0, 0.3385], ["Mo", "2a", 0, 0, 0.6686], ["O", "4c", 0.1868, 0.1868, 0.833], ["O", "4c", 0.2026, 0.2026, 0.5049], ["O", "4c", 0.2088, 0.2088, 0.1598]], "relaxed_in": "r²SCAN+U (U = 2.7 eV on Mo)", "starting_structure": "a calculated one from the Alexandria database"}, "ground_state": {"method": "r²SCAN+U", "program": "our DFT code", "energy_above_hull_meV_per_atom": 61, "magnetic_order": "antiferromagnetic"}, "notes_on_the_results": {"notes": ["The remaining notes are on the crystal's structure and ground state.", "The electrons with a U may settle in several states, and this is the lowest that a search found in this cell."]}, "run_times": {"this_property": ["Our DFT code, r²SCAN+U single point with density of states (18 atoms, 108 k-points, 864-point k-mesh for the density of states, spin-polarised): 97 s on 16 vCPUs (AMD EPYC)."]}}